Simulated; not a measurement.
{"formula": "MnNiRhGa", "space_group": "F-43m", "property": "relaxed structure and formation energy", "method": {"name": "r²SCAN", "program": "dft", "known_error": "On magnetic metals in our tests, it missed measured formation enthalpies by 0.08 eV per atom and volumes by 2% on average. Its competing phases and elements may have used any of our builds. Put on one zero, their energies agreed within 0.13 meV per atom in nine of ten, but about one magnetic run in fifty ended in another state."}, "notes": ["A learned potential took the relaxation's first steps, and DFT finished it. No distortion of lower symmetry was looked for, except any that an order of spins or orbitals brings, so the crystal may be unstable against one.", "The hull is built from a list of measured and predicted phases of these elements, in the same method. Most of those were relaxed by a learned potential and then loosely by DFT, which in a few left the potential's cell as it was.", "In our tests the cohesive energies of 22 transition metals missed by 0.4 eV per atom on average, and a compound carries its elements' errors in proportion.", "The states at the Fermi level are averaged over about 0.1 eV.", "Our list of phases has no other structure of this formula, so none was compared.", "r²SCAN can give a metal moments that are too large, or that the real one lacks, and can choose the wrong order."], "values": {"formation_energy_eV_per_atom": -0.529, "energy_above_hull_meV_per_atom": 14, "cohesive_energy_eV_per_atom": 4.57, "band_gap_eV": 0.0, "states_at_fermi_level_per_eV_per_atom": 0.27, "unenhanced_sommerfeld_coefficient_mJ_per_K2_per_mol_of_atoms": 0.63, "density_g_per_cm3": 9.15, "volume_Å3_per_atom": 12.98, "magnetic_order": "ferromagnetic", "kind_of_order_is_decided_in_this_method": true, "net_moment_μB_per_formula_unit": 4.97, "dimensions_of_bonding": 3, "is_polar": false, "nearest_neighbours_Å": {"Mn–Ni": 2.56, "Mn–Rh": 2.56, "Ni–Ga": 2.56}, "neighbours": {"Mn": "4 Ni at 2.56 Å, 4 Rh at 2.56 Å and 6 Ga at 2.96 Å", "Ni": "4 Mn at 2.56 Å, 4 Ga at 2.56 Å and 6 Rh at 2.96 Å", "Rh": "4 Mn at 2.56 Å, 4 Ga at 2.56 Å and 6 Ni at 2.96 Å", "Ga": "4 Ni at 2.56 Å, 4 Rh at 2.56 Å and 6 Mn at 2.96 Å"}, "lowest_mixture_of_other_formulas": [{"formula": "MnRh3Ga2", "space_group": "P-3m1", "share_of_atoms": 0.5, "formation_energy_eV_per_atom": -0.729, "structure_is_by_analogy": true}, {"formula": "Ni2MnGa", "space_group": "I4/mmm", "share_of_atoms": 0.333, "formation_energy_eV_per_atom": -0.391, "structure_is_from": "the Materials Project"}, {"formula": "MnNi", "space_group": "Pm-3m", "share_of_atoms": 0.167, "formation_energy_eV_per_atom": -0.292, "structure_is_from": "the Materials Project"}], "energy_above_that_mixture_meV_per_atom": 14}, "structure": {"cell": {"a": 5.922}, "sites": [["Mn", "4a", 0, 0, 0], ["Ni", "4c", 0.25, 0.25, 0.25], ["Rh", "4d", 0.75, 0.75, 0.75], ["Ga", "4b", 0.5, 0.5, 0.5]], "relaxed_in": "r²SCAN", "before_relaxation": {"source": "a calculated one from the Open Quantum Materials Database", "space_group": "F-43m", "cell": {"a": 5.96}, "sites": [["Mn", "4a", 0, 0, 0], ["Ni", "4c", 0.25, 0.25, 0.25], ["Rh", "4d", 0.75, 0.75, 0.75], ["Ga", "4b", 0.5, 0.5, 0.5]]}}, "notes_on_the_results": {"notes": ["The formation energy is relative to antiferromagnetic δ-Mn (lower in r²SCAN than its usual form), ferromagnetic fcc Ni, fcc Rh and α-Ga."]}, "run_times": {"relaxation_and_ground_state": ["The learned potential PET-OMat, first guess at the structure, which DFT may not use (4 atoms): 12 s on 4 vCPUs (AMD EPYC).", "r²SCAN single point, 9 runs (spin-polarised): from 6 s (4 atoms, 6×6×6 k-mesh) to 39 s (16 atoms, 216 k-points, light settings) on 4 vCPUs (AMD EPYC), summing to 2.5 min.", "r²SCAN single point (16 atoms, 256 k-points, spin-polarised, light settings): 11 s on 16 vCPUs (AMD EPYC).", "r²SCAN relaxation (4 atoms, 9×9×9 k-mesh, spin-polarised, 4 steps): 12 s on 4 vCPUs (AMD EPYC).", "r²SCAN relaxation, 3 runs (spin-polarised): from 10 s (4 atoms, 16×16×16 k-mesh, 2 steps) to 17 s (8 atoms, 392 k-points, 8 steps) on 16 vCPUs (AMD EPYC), summing to 39 s.", "r²SCAN single point with band energies (4 atoms, 16×16×16 k-mesh, bands at 145 k-points, spin-polarised): 27 s on 4 vCPUs (AMD EPYC).", "Together these used 27 vCPU-minutes."]}}